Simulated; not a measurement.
{"formula": "SrAu2Al5", "space_group": "Immm", "property": "electron–phonon coupling and superconductivity", "method": {"name": "Harmonic phonons and their coupling to the electrons by linear response in r²SCAN, without spin–orbit coupling, and then the isotropic Eliashberg equations, with an assumed μ* of 0.13, the conventional value (arXiv:cond-mat/9604124), which we take at the phonons' root mean square energy", "program": "dft", "known_error": "In our tests on 39 superconductors it gave 0.3 to 5.5 times the measured transition temperature, and typically 1.3 times, on 20 its λ was typically 1.5 times the value inferred from experiment, and a few metals that hardly superconduct, or don't, got transitions of up to 12 K."}, "notes": ["The mesh of phonons stands for a supercell 11 Å wide. The electrons' smearing of 0.4 eV, with which the phonons were calculated, can hide a weak charge-density wave. For the sums over the Fermi surface, the phonons and their coupling were interpolated onto a much denser mesh.", "Spin–orbit coupling is left out, which may matter with Au.", "A transition temperature of zero means that none was found down to 0.1 K.", "Our own script gets the gap at 0 K, which is Δ and not 2Δ, from the isotropic transition by Mitrović's fit, the coherence length from that gap, and the penetration depth from λ and the plasma energy, as means over directions for a crystal without defects."], "caution": "Some of these results are doubtful; see the notes after them.", "structure": {"cell": {"a": 4.172, "b": 7.441, "c": 10.063}, "sites": [["Sr", "2a", 0, 0, 0], ["Au", "4j", 0.5, 0, 0.2532], ["Al", "2d", 0.5, 0, 0.5], ["Al", "8l", 0, 0.1864, 0.3544]], "relaxed_in": "r²SCAN", "starting_structure": "a calculated one from the Open Quantum Materials Database"}, "values": {"electron_phonon_coupling_lambda": 0.36, "lambda_by_the_element_that_moves": {"Sr": 0.04, "Au": 0.11, "Al": 0.21}, "three_lowest_branches_share_of_lambda_percent": 22, "most_strongly_coupled_share_of_the_zone_that_gives_half_of_lambda_percent": 45, "superconducting_temperature_K": 0.12, "superconducting_temperature_at_other_mu_star_K": {"0.10": 0.36, "0.16": 0}, "superconducting_temperature_anisotropic_K": 0.14, "superconducting_temperature_by_mcmillans_formula_K": 0.15, "superconducting_temperature_by_allen_and_dynes_formula_K": 0.15, "superconducting_gap_meV": 0.018, "london_penetration_depth_nm": 47, "coherence_length_nm": 7000, "sommerfeld_coefficient_with_phonon_enhancement_mJ_per_K2_per_mol_of_formula_units": 6.8, "states_of_both_spins_at_fermi_level_per_eV_per_atom": 0.27, "plasma_energy_eV": 4.9, "root_mean_square_fermi_speed_1e6_m_per_s": 0.82, "coupling_weighted_logarithmic_mean_phonon_energy_meV": 17, "coupling_weighted_root_mean_square_phonon_energy_meV": 22, "lambda_times_mean_square_phonon_energy_meV2": 170, "phonon_energy_below_which_half_of_lambda_lies_meV": 19, "highest_phonon_energy_meV": 51}, "ground_state": {"method": "r²SCAN", "program": "dft", "energy_above_hull_meV_per_atom": 14, "magnetic_order": "none"}, "notes_on_the_results": {"notes": ["The anisotropic transition temperature is from equations that let the gap vary over the Fermi surface, and follow the density of states away from the Fermi level. At a quarter of that temperature, the middle 90% of the states at the Fermi level have gaps of 0.015 to 0.024 meV, a spread of 47% of their mean. With a transition under 1 K, that spread is unsure, and isn't among the values.", "With an eighth of the points on the mesh for the Fermi surface, λ comes out within 1%, and the transition within 0.1 K. The full mesh's density of states is within 3% of the converged one. The phonons' own mesh wasn't refined. At q = (0, 0.5, 0.5) and q = (0.5, 0.5, 0) in the reciprocal axes of the cell that is given, where a distortion would double the primitive cell, the phonons are merely interpolated, so an instability there could be missed."]}, "run_times": {"this_property": ["r²SCAN single point, 2 runs (8 atoms): 9 s (72 k-points) and 30 s (576 k-points) on 4 vCPUs (Intel Xeon).", "r²SCAN relaxation (8 atoms, 288 k-points, 3 steps): 9 s on 16 vCPUs (Intel Xeon).", "r²SCAN DFPT electron–phonon coupling with its ground state, Boltzmann resistivity and Eliashberg equations (8 atoms, 432 k-points, 16-point q-mesh, 8,192-point fine k- and q-mesh): 21 min on 60 vCPUs (AMD EPYC).", "Together these used 21 vCPU-hours."]}}